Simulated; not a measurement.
{"property": "hyperfine couplings of a paramagnetic defect, as ESR and ENDOR would see them", "host": "germanium", "formula": "Ge", "defect": "Sn on a site of Ge next to a vacancy of Ge", "symbol": "Sn_Ge–v_Ge", "charge": -1, "spin_S": "1/2", "method": "Every coupling is calculated by DFT, and not measured, in the plane-wave PAW program VASP 6.6.1 (a patched build), with the tensors as in Szász, Hornos, Marsman and Gali (Phys. Rev. B 88, 075202). Each is under its method's name: the screened hybrid HSE06; DD-PBE0, an unscreened hybrid with a share of 1/ε∞ = 0.065 of exact exchange (with ε∞ from HSE06 in our DFT code); the meta-GGA r²SCAN; or the GGA PBEsol. With less exact exchange a trapped carrier tends to spread further. The cell has 216 sites, on the measured lattice (at 298 K, doi:10.1107/S0021889875010965), with one mean-value k-point, a cutoff of 400 eV and the PAW files Ge_GW and Sn_d_GW. The starting structure and the spin came from an earlier search over sites, shapes and spins, in r²SCAN and HSE06 in our DFT code. HSE06 relaxed it at that spin, aiming at forces under 0.05 eV/Å. Each method was then made self-consistent at that one structure and spin, from HSE06's orbitals. To show the one k-point's error, which is probably smaller in the hybrids, PBEsol was also run on a 2×2×2 Monkhorst–Pack mesh. It leaves out the frozen core's polarisation at Ge and Sn. No quadrupole coupling is given for Ge, as the field gradient there depends too much on the PAW file or on spin–orbit coupling. The calculation is scalar-relativistic, with no spin–orbit coupling, and so has no g shift and no orbital term. It has no vibrations either. Nuclear spins, moments and abundances are from EasySpin's table, after Stone (IAEA INDC(NDS)-0658 and 0650).", "lab_check": "For nuclei other than transition-metal guests' own, the method passed its check against 73 measured couplings of 45 centres: HSE06's median error in a coupling's size was 7%, with 65 within 30%. DD-PBE0's was 7%, r²SCAN's 10% and PBEsol's 19%. HSE06's median error in 16 measured quadrupole couplings' sizes was 8%, and 58 of 71 centres had the point group of their source's model. Signs weren't checked, and many of the measured values were read from abstracts or from others' tables. Another 8 measured centres have no finished calculation.", "known_error": "In tests in HSE06 on a few centres, the largest coupling of the atom with the most spin changed by up to 7% in a cell twice as large (5 centres, in SiC, AlN, Si₃N₄ and HfO₂), by up to 3% with a higher cutoff and finer grids (9 centres), and by under 1% when relaxed further (10). In the first two of those tests, weaker couplings changed by up to 11% and 6%. All of those were at the Γ point. For five more centres in smaller cells of InGaZnO₄, In₂O₃ and ZnO, three of them at a mean-value point, the higher cutoff and finer grids changed none by over 4%. In narrower gaps the spin reaches further, and the errors are larger: for Se⁺ in Si, in PBEsol, 512 sites on a mesh changed the nearest Si's coupling by about 20%, and a weaker one by over a factor of two. Each PAW file was tested on a few small radicals or free ions, against all-electron X2C in PySCF in the same functional, with the coupling's operator by our own code. Each isotope below has VASP's error in a for the worst test with s-like spin, and for the worst with pure p or d spin, whose a comes from polarisation alone, where there was such a test. Those errors are percentages of the all-electron HSE06 value, and a positive one lies on the side away from zero. With p or d spin, much of r²SCAN's and PBEsol's difference from HSE06 in a is this error in the core's treatment, so b and the atoms' spins compare the functionals more fairly. The field gradients weren't tested in that way. Quadrupole couplings of B, Zn, Ga, Ge and In may be somewhat off. Searching 61 defects again, with three times the random moves, found a lower state at 7 of their 183 stable charges (4%).", "definitions": "Couplings are for H = S·A·I, with the state's whole spin S, and include the sign of the isotope's magnetic moment. The isotropic part a is the contact term. The axial part b is half of the dipolar principal value of largest size, so an axial tensor has a + 2b along its axis and a − b across it. At g = 2, 28.0 MHz splits a line by 1 mT. Vzz is the electric field gradient's principal value of largest size, and η is |Vxx − Vyy|/|Vzz|. In the methods other than HSE06, b and Vzz are from the principal values whose axes lie nearest to HSE06's. An atom's spin is the net spin, in electrons, of all the space that is nearer to it than to any other atom, so a vacancy's is shared among its neighbours. The parts by angular momentum are those within its PAW sphere, which misses much of a diffuse orbital and can take in some of a neighbour's. Places are in Å from the defect's middle. They and the axes are in the Cartesian frame of the primitive cell below. A small v is a vacancy.", "notes": ["In HSE06 25% of the net spin lies on the half of the cell's atoms that are furthest from the defect and from its main spins, so the cell is too small for this state, and its couplings would be quite different in a real crystal.", "In PBEsol on the mesh a level is partly filled, or a filled one lies above an empty one, so there the state isn't a gapped ground state at this spin.", "In PBEsol the largest coupling of the atom with the most spin differs between the one k-point and the mesh by 21% of the larger, so the other methods' values may be rough too."], "structure_in_HSE06": {"in_words": "One Sn lies between the sites, with 6 Ge at 2.84 to 2.88 Å. A 4-fold site of Ge is empty, 1.23 Å from the Sn. A 4-fold site of Ge is empty, 1.22 Å from the Sn. The two empty sites are 2.45 Å apart.", "atoms_as_element_x_y_z_spin": ["Sn 0.00 0.00 0.00 -0.01", "Ge 1.95 1.95 -0.70 -0.01", "Ge -1.95 -1.95 0.70 -0.01", "Ge 1.96 -0.74 1.97 0.10", "Ge -0.74 1.96 1.97 0.10", "Ge 0.75 -1.96 -1.97 0.10", "Ge -1.96 0.75 -1.97 0.10"]}, "spin_on_all_atoms_by_element": {"HSE06": {"Ge": 1.0, "Sn": -0.01}, "DD-PBE0": {"Ge": 0.99, "Sn": 0.01}, "r²SCAN": {"Ge": 1.01, "Sn": -0.01}, "PBEsol": {"Ge": 0.99, "Sn": 0.01}, "PBEsol on the mesh": {"Ge": 0.98, "Sn": 0.02}}, "isotopes": {"¹¹⁹Sn": {"I": "1/2", "γ/2π_MHz/T": -15.966, "natural_abundance_percent": 8.59, "tests_on_radicals": {"with s-like spin": {"all_electron_a_in_HSE06_MHz": -4108, "VASP's_error_percent": {"HSE06": -2, "r²SCAN": -3, "PBEsol": 4}}, "with pure p spin": {"all_electron_a_in_HSE06_MHz": -1134, "VASP's_error_percent": {"HSE06": -9, "r²SCAN": -22, "PBEsol": 8}}, "VASP's_error_in_b_in_HSE06_percent": 0}}, "⁷³Ge": {"I": "9/2", "γ/2π_MHz/T": -1.49, "Q_barn": -0.19, "natural_abundance_percent": 7.73, "tests_on_radicals": {"with s-like spin": {"all_electron_a_in_HSE06_MHz": -209, "VASP's_error_percent": {"HSE06": 1, "r²SCAN": -2, "PBEsol": 1}}, "with pure p spin": {"all_electron_a_in_HSE06_MHz": -60.2, "VASP's_error_percent": {"HSE06": -3, "r²SCAN": -14, "PBEsol": 0}}, "VASP's_error_in_b_in_HSE06_percent": 1}}}, "about_the_shells": "No symmetry was imposed on the runs. The approximate point group has those of the crystal's operations that keep the nearby atoms within 0.07 Å (0.2 Å in a flexible network, if its bonds match), and the main spins and their couplings within 15%, in HSE06 or on a mesh if one was run. Spins and tensors are averaged over it, since the supercell and its k-point often have less symmetry than the defect. Where they split like nuclei by more than that, the group found is too low. A shell is the nuclei of one element that lie about as far from the defect's middle and whose principal values match within about 5% of the largest, by symmetry or by chance. Its values are their mean, and its place, neighbours and axis are those of one of them. Only the defect's own atoms, those with the most spin and the most strongly coupled are given, and none that lies nearly as close to the defect's image in the next cell. The values are for one frozen structure, whose spin can be gathered on fewer atoms than ESR finds. A real centre that hops or tunnels between like distortions shows their average, and one on another of the host's sites may differ.", "approximate_point_group": "C2h", "shells": [{"nucleus": "¹¹⁹Sn", "count": 1, "role": "the defect's own", "caution": "Some of these results are doubtful; see the notes after them.", "place_Å": "0.00 0.00 0.00", "from_the_nearest_atom_with_the_most_spin_Å": 2.87, "neighbours": "6 Ge at 2.84 to 2.88 Å", "spin_on_each_atom": {"HSE06": -0.005, "DD-PBE0": 0.007, "r²SCAN": -0.007, "PBEsol": 0.012, "PBEsol on the mesh": 0.02}, "spin_in_its_sphere_in_HSE06": {"s": -0.008, "p": -0.018, "d": 0.017}, "isotropic_a_MHz": {"HSE06": 382, "DD-PBE0": 161, "r²SCAN": 249, "PBEsol": 78.8, "PBEsol on the mesh": -571}, "axial_b_MHz": {"HSE06": -14.0, "DD-PBE0": -3.69, "r²SCAN": -12.4, "PBEsol": 0.48, "PBEsol on the mesh": -2.31}, "principal_values_in_HSE06_MHz": [403, 389, 354], "axis_of_b_in_HSE06": "0.69 0.69 -0.21", "notes_on_the_results": {"caution": ["Between the one k-point and the mesh, PBEsol differs by over a third in this shell's largest hyperfine coupling, so every method is rough there."]}}, {"nucleus": "⁷³Ge", "count": 4, "role": "the one with the most spin in HSE06", "place_Å": "1.96 -0.74 1.97", "neighbours": "3 Ge at 2.45 to 2.51 Å and 1 Sn at 2.88 Å", "spin_on_each_atom": {"HSE06": 0.101, "DD-PBE0": 0.075, "r²SCAN": 0.086, "PBEsol": 0.063, "PBEsol on the mesh": 0.047}, "spin_in_its_sphere_in_HSE06": {"s": 0.013, "p": 0.051}, "isotropic_a_MHz": {"HSE06": -42.5, "DD-PBE0": -30.9, "r²SCAN": -36.0, "PBEsol": -27.4, "PBEsol on the mesh": -22.7}, "axial_b_MHz": {"HSE06": -5.36, "DD-PBE0": -3.93, "r²SCAN": -4.62, "PBEsol": -3.25}, "principal_values_in_HSE06_MHz": [-53.2, -37.3, -36.9], "axis_of_b_in_HSE06": "0.65 -0.59 0.48"}, {"nucleus": "⁷³Ge", "count": 2, "caution": "Some of these results are doubtful; see the notes after them.", "place_Å": "1.95 1.95 -0.70", "from_the_nearest_atom_with_the_most_spin_Å": 3.79, "neighbours": "3 Ge at 2.46 to 2.51 Å and 1 Sn at 2.84 Å", "spin_on_each_atom": {"HSE06": -0.009, "DD-PBE0": -0.001, "r²SCAN": -0.005, "PBEsol": 0.001, "PBEsol on the mesh": 0.032}, "spin_in_its_sphere_in_HSE06": {"s": -0.003, "p": -0.003}, "isotropic_a_MHz": {"HSE06": 11.9, "DD-PBE0": 4.9, "r²SCAN": 8.02, "PBEsol": 2.77, "PBEsol on the mesh": -13.1}, "axial_b_MHz": {"HSE06": 0.5, "DD-PBE0": 0.24, "r²SCAN": 0.41, "PBEsol": 0.17, "PBEsol on the mesh": -1.42}, "principal_values_in_HSE06_MHz": [12.9, 11.6, 11.3], "axis_of_b_in_HSE06": "-0.57 -0.57 0.58", "notes_on_the_results": {"caution": ["Between the one k-point and the mesh, PBEsol differs by over a third in this shell's largest hyperfine coupling, so every method is rough there."]}}, {"nucleus": "⁷³Ge", "count": 4, "place_Å": "-2.13 3.55 -4.96", "from_the_nearest_atom_with_the_most_spin_Å": 4.1, "neighbours": "4 Ge at 2.44 to 2.45 Å", "spin_on_each_atom": {"HSE06": 0.015, "DD-PBE0": 0.014, "r²SCAN": 0.015, "PBEsol": 0.013, "PBEsol on the mesh": 0.01}, "spin_in_its_sphere_in_HSE06": {"s": 0.001, "p": 0.009}, "isotropic_a_MHz": {"HSE06": -2.6, "DD-PBE0": -1.97, "r²SCAN": -2.77, "PBEsol": -1.99, "PBEsol on the mesh": -1.46}, "axial_b_MHz": {"HSE06": -1.01, "DD-PBE0": -0.92, "r²SCAN": -1.0, "PBEsol": -0.85, "PBEsol on the mesh": -0.58}, "principal_values_in_HSE06_MHz": [-4.62, -1.6, -1.57], "axis_of_b_in_HSE06": "0.68 -0.59 0.45"}, {"nucleus": "⁷³Ge", "count": 4, "place_Å": "-4.96 3.54 -2.13", "from_the_nearest_atom_with_the_most_spin_Å": 4.11, "neighbours": "4 Ge at 2.44 to 2.45 Å", "spin_on_each_atom": {"HSE06": 0.019, "DD-PBE0": 0.018, "r²SCAN": 0.018, "PBEsol": 0.016, "PBEsol on the mesh": 0.009}, "spin_in_its_sphere_in_HSE06": {"s": 0.001, "p": 0.012, "d": 0.001}, "isotropic_a_MHz": {"HSE06": -1.9, "DD-PBE0": -1.41, "r²SCAN": -2.38, "PBEsol": -1.61, "PBEsol on the mesh": -1.48}, "axial_b_MHz": {"HSE06": -1.33, "DD-PBE0": -1.19, "r²SCAN": -1.27, "PBEsol": -1.1, "PBEsol on the mesh": -0.53}, "principal_values_in_HSE06_MHz": [-4.55, -0.61, -0.53], "axis_of_b_in_HSE06": "0.68 -0.63 0.38"}, {"nucleus": "⁷³Ge", "count": 4, "place_Å": "-3.54 2.14 -0.71", "from_the_nearest_atom_with_the_most_spin_Å": 2.45, "neighbours": "4 Ge at 2.44 to 2.46 Å", "spin_on_each_atom": {"HSE06": 0.021, "DD-PBE0": 0.02, "r²SCAN": 0.019, "PBEsol": 0.019, "PBEsol on the mesh": 0.009}, "spin_in_its_sphere_in_HSE06": {"p": 0.012, "d": 0.001}, "isotropic_a_MHz": {"HSE06": -0.38, "DD-PBE0": -0.87, "r²SCAN": -1.5, "PBEsol": -1.47, "PBEsol on the mesh": -1.01}, "axial_b_MHz": {"HSE06": -1.44, "DD-PBE0": -1.29, "r²SCAN": -1.36, "PBEsol": -1.19, "PBEsol on the mesh": -0.43}, "principal_values_in_HSE06_MHz": [-3.26, 1.17, 0.96], "axis_of_b_in_HSE06": "0.72 -0.64 -0.28"}, {"nucleus": "⁷³Ge", "count": 4, "place_Å": "-4.90 0.71 -4.90", "from_the_nearest_atom_with_the_most_spin_Å": 4.15, "neighbours": "4 Ge at 2.45 to 2.49 Å", "spin_on_each_atom": {"HSE06": 0.011, "DD-PBE0": 0.01, "r²SCAN": 0.011, "PBEsol": 0.009, "PBEsol on the mesh": 0.008}, "spin_in_its_sphere_in_HSE06": {"s": 0.001, "p": 0.007}, "isotropic_a_MHz": {"HSE06": -1.63, "DD-PBE0": -1.14, "r²SCAN": -1.86, "PBEsol": -1.15, "PBEsol on the mesh": -2.65}, "axial_b_MHz": {"HSE06": -0.75, "DD-PBE0": -0.67, "r²SCAN": -0.74, "PBEsol": -0.62, "PBEsol on the mesh": -0.41}, "principal_values_in_HSE06_MHz": [-3.14, -0.89, -0.85], "axis_of_b_in_HSE06": "0.72 -0.49 0.50"}, {"nucleus": "⁷³Ge", "count": 2, "place_Å": "-3.44 -3.44 -0.65", "from_the_nearest_atom_with_the_most_spin_Å": 4.63, "neighbours": "4 Ge at 2.45 to 2.51 Å", "spin_on_each_atom": {"HSE06": -0.004, "DD-PBE0": -0.001, "r²SCAN": -0.002, "PBEsol": 0.001, "PBEsol on the mesh": 0.004}, "spin_in_its_sphere_in_HSE06": {"s": -0.001, "p": -0.001}, "isotropic_a_MHz": {"DD-PBE0": 0.94, "r²SCAN": 1.47, "PBEsol": 0.54, "PBEsol on the mesh": -1.19}, "axial_b_MHz": {"HSE06": 0.28, "DD-PBE0": 0.18, "r²SCAN": 0.26, "PBEsol": 0.14, "PBEsol on the mesh": 0.07}, "principal_values_in_HSE06_MHz": [2.68, 1.94, 1.72], "axis_of_b_in_HSE06": "0.51 0.51 0.70"}], "agreement_between_methods": {"about": "Each is against HSE06. The overlap is 1 − Σ|s − s′|/Σ(|s| + |s′|) over all atoms, and is 1 where their spins are the same. The counts and the mean are over the shells above that have a principal value of 5 MHz or more in HSE06, and the mean is of the changes' sizes, in the principal value whose axis lies nearest to that of HSE06's largest.", "DD-PBE0": {"overlap_of_the_atoms'_spins": 0.87, "shells_with_the_same_sign_of_a": "3 of 3", "same_strongest_shell": true, "mean_change_in_the_largest_principal_value_percent": 48}, "r²SCAN": {"overlap_of_the_atoms'_spins": 0.92, "shells_with_the_same_sign_of_a": "3 of 3", "same_strongest_shell": true, "mean_change_in_the_largest_principal_value_percent": 27}, "PBEsol": {"overlap_of_the_atoms'_spins": 0.81, "shells_with_the_same_sign_of_a": "3 of 3", "same_strongest_shell": true, "mean_change_in_the_largest_principal_value_percent": 64}}, "host_crystal": {"space_group": "Fd-3m", "primitive_cell_Å": ["0.0000 2.8289 -2.8289", "-2.8285 -2.8288 0.0000", "0.0000 2.8289 2.8289"], "supercell_matrix": [[3, 6, 3], [3, 0, 3], [3, 0, -3]], "nearest_image_Å": 17}, "run_times": ["a rough start in PBEsol or PBEsol+U, an HSE06 relaxation, and the couplings in HSE06 and then in the three other methods, and in PBEsol on a mesh, in VASP (215 atoms): 14,139 s on 32 vCPUs (AMD EPYC)."]}